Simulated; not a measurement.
{"formula": "Sr3CaCoO6", "space_group": "R-3c", "property": "band gap and magnetic moments under pressure", "method": {"name": "r²SCAN+U (U = 2.3 eV on Co), from cells of slightly less and more volume with the shape and atoms relaxed, at 0 K", "program": "dft", "known_error": "In our tests of r²SCAN on nine mostly stiff crystals without moments, the gap's dE/d ln V was on average 1.0 eV from the measured one and its dE/dP 7 meV per GPa, though a soft crystal's error per GPa can be many times that, and those tests say nothing of a magnet's slopes."}, "notes": ["The remaining notes are on the crystal's structure and ground state.", "In our tests on oxides, the gap in r²SCAN with a U missed measured ones by 0.5 eV on average, and was about as often too wide as too narrow.", "r²SCAN+U can choose the wrong magnetic order, or give one to a crystal that really has none."], "caution": "Some of these results are doubtful; see the notes after them.", "values": {"gap_slope_with_pressure_meV_per_GPa": null, "gap_slope_with_log_volume_eV": null, "least_direct_gap_slope_with_log_volume_eV": 2.75, "log_moment_slope_with_log_volume": 1.49, "hydrostatic_bulk_modulus_GPa": 113}, "structure": {"cell": {"a": 9.596, "c": 11.311}, "sites": [["Sr", "18e", 0.3661, 0, 0.25], ["Ca", "6a", 0, 0, 0.25], ["Co", "6b", 0, 0, 0], ["O", "36f", 0.0219, 0.1734, 0.3991]], "relaxed_in": "r²SCAN+U (U = 2.3 eV on Co)", "starting_structure": "a guess, made by putting other elements into another crystal's structure, and relaxing or resizing it with learned potentials"}, "ground_state": {"method": "r²SCAN+U", "program": "dft", "energy_above_hull_meV_per_atom": 0, "band_gap_eV": 1.77, "magnetic_order": "ferromagnetic", "kind_of_order_is_decided_in_this_method": false}, "notes_on_the_results": {"notes": ["With 2% less and more volume (steps of 0.02 in ln V), and the shape and atoms relaxed, in the same magnetic order, the pressure changes by +2.37 and −2.16 GPa, which is a bulk modulus of 113 GPa. Each 1% of volume changes a by 0.36% and c by 0.28%.", "The r²SCAN+U gap changes by +23 meV when squeezed and by −32 meV when stretched. Those make no single slope. The squeezed side alone gives a dE/d ln V of −1.15 eV and the stretched side −1.58, and neither counts as a result.", "The least direct gap changes by −55 meV when squeezed and by +55 meV when stretched, so its dE/d ln V is 2.75 eV and its dE/dP is −24.4 meV per GPa.", "The integral of the spin density's size, which is 0.15 μB per atom, changes by −2.88% when squeezed and by +3.09% when stretched, so d ln m/d ln V is 1.49. The net moment doesn't change.", "The remaining notes are on the crystal's structure and ground state.", "The magnetic order is undecided, since the lowest states are too close to rank with confidence.", "The gap depends on the order: in r²SCAN+U and on the same k-points, another state, with opposed spins and no net moment, has a gap that is 0.11 eV wider."]}, "run_times": {"this_property": ["r²SCAN+U relaxation in a fixed cell, 7 runs (22 atoms, 128 k-points, spin-polarised): from 33 s (1 step) to 80 s (4 steps) on 16 vCPUs (AMD EPYC), summing to 6.9 min.", "r²SCAN+U single point with band energies, 3 runs (22 atoms, 128 k-points, spin-polarised): from 31 s to 36 s (both of those: bands at 48 k-points) on 16 vCPUs (AMD EPYC), summing to 1.7 min.", "Together these used 2.3 vCPU-hours."]}}